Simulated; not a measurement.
{"formula": "GdMn4Al8", "space_group": "I4/mmm", "property": "surface energy and work function", "of": {"face": "(1 0 1)", "terminations": ["half a plane of Al, with Al at 0.31 Å and Mn2Al2 at 1.01 Å beneath it as cut", "half a plane of Al, with GdMn2Al2 at 1.23 Å beneath it as cut"]}, "method": {"name": "r²SCAN on a slab", "program": "dft", "known_error": "In our r²SCAN tests on four faces of Fe and Ni, work functions were 0.25 to 1.0 eV too low, and Fe's mean surface energy matched measurement; other magnets' are untested."}, "notes": ["The slab was started in the crystal's magnetic order, and no other was tried at the face.", "The surface stress is rough: in our test on one face of a metal, it went from 0.8 to 1.9 N/m with the mesh and the thickness.", "The moments are sizes, for each element's outermost atoms, however deep those lie. Each is within a sphere whose radius is about 0.4 of its atom's shortest bond, so a change in that bond at the face changes the value by that alone.", "The cut leaves half of one plane on each side, and a face that ends in a whole plane can have very different values.", "The cut breaks 22.0 Al–Al (2.80 to 3.27 Å), 17.6 Mn–Al (2.58 to 2.70 Å), 11.0 Gd–Al (3.03 to 3.29 Å), 4.4 Gd–Mn (3.39 Å) and 4.4 Mn–Mn (2.61 Å) bonds per nm², for the two new faces together.", "The slab's two sides differ, so its energy and stress are their means, and any pair of numbers is in the order of the terminations.", "The slab is bare and stoichiometric. A learned potential (PET-OMat, with Tb for Gd) chose its cut and starting positions, from which r²SCAN relaxed it, with its middle held. A reconstruction may have been missed, and no other thickness was tried.", "The remaining notes are on the crystal's structure and ground state.", "r²SCAN can give a metal moments that are too large, or that the real one lacks, and can choose the wrong order."], "caution": "The crystal's structure or ground state is in some doubt; see the notes after the results.", "values": {"mean_surface_energy_J_per_m2": 1.59, "work_function_eV": [4.29, 4.01], "mean_tensile_surface_stress_averaged_over_directions_N_per_m": 0.0, "outer_atoms_move_out_from_slab_middle_A": [{"Al": -0.14}, {"Al": -0.08}], "moment_within_spheres_of_topmost_atoms_μB": [{"Mn": 3.51, "Gd": 7.25}, {"Mn": {"least": 3.65, "greatest": 3.99}, "Gd": 7.24}], "their_moment_within_spheres_in_the_crystal_μB": [{"Mn": 2.92, "Gd": 7.23}, {"Mn": 2.92, "Gd": 7.23}]}, "structure": {"cell": {"a": 8.843, "c": 5.224}, "sites": [["Gd", "2a", 0, 0, 0], ["Mn", "8f", 0.25, 0.25, 0.25], ["Al", "8i", 0.3428, 0, 0], ["Al", "8j", 0.2745, 0.5, 0]], "relaxed_in": "r²SCAN", "starting_structure": "a calculated one from the Open Quantum Materials Database", "slab": {"atoms": 78, "thickness_A": 13.5, "surface_cell": {"a": 6.78, "b": 13.55, "gamma": 98.5}}}, "ground_state": {"method": "r²SCAN", "program": "dft", "energy_above_hull_meV_per_atom": 0, "magnetic_order": "ferrimagnetic", "kind_of_order_is_decided_in_this_method": false}, "notes_on_the_results": {"notes": ["Another cut of this face gives 1.59 J/m², as the mean of its two sides.", "The remaining notes are on the crystal's structure and ground state.", "The magnetic order is undecided, since the lowest states are too close to rank with confidence."]}, "run_times": {"this_property": ["The learned potential PET-OMat, first guess at the structure, which DFT may not use (13 atoms): 10 s on 4 vCPUs (AMD EPYC).", "The learned potential PET-OMat, screening and relaxations of candidate slabs, 3 runs (at most 96 atoms): from 53 s (1 face) to 3.8 min (12 faces) on 16 vCPUs (AMD EPYC), summing to 5.8 min.", "r²SCAN relaxation in a fixed cell, 6 runs (spin-polarised, cell with vacuum): from 57 s (26 atoms, 49 k-points, 4 steps) to 6.6 min (78 atoms, 18 k-points, 5 steps) on 16 vCPUs, summing to 14 min.", "r²SCAN single point, 11 runs (spin-polarised): from 35 s (13 atoms, 11×11×11 k-mesh) to 6.4 min (78 atoms, 32 k-points, cell with vacuum) on 16 vCPUs, summing to 22 min.", "Together these used 11 vCPU-hours.", "These runs were for 6 cuts of its faces together."]}}